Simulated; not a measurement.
{"formula": "AgCuS", "space_group": "Pnma", "property": "spin–orbit splittings at the band edges", "method": {"name": "r²SCAN with spin–orbit coupling", "program": "dft", "known_error": "In our tests on 11 semiconductors with no atom heavier than tellurium, r²SCAN's split-off energies were typically 5% under the measured ones (in Carrier and Wei, arXiv:cond-mat/0403409), while its gaps are usually too narrow, and its spin splittings have had only one test against measurement (Sakano et al., arXiv:1205.3005)."}, "notes": ["The bands, and so the gap, were made self-consistent with spin–orbit coupling, with no atom moved.", "The crystal has an inversion, which with time reversal keeps every level twofold, so no band's spins are split.", "The remaining notes are on the crystal's structure and ground state.", "A measured crystal that otherwise matches it is reported with a distortion to a lower symmetry, which the calculated one lacks.", "r²SCAN puts Cu's and Ag's filled d levels too high, so such a compound's gap is typically 0.6 to 1.1 eV too narrow, and can close."], "values": {"r²SCAN_gap_without_the_coupling_eV": 0.65, "r²SCAN_gap_with_the_coupling_eV": 0.65, "valence_top_at": "Γ", "conduction_bottom_at": "Γ", "valence_spin_splitting_meV": 0, "valence_spin_splitting_coefficient_α_eV_Å": 0, "conduction_spin_splitting_meV": 0, "conduction_spin_splitting_coefficient_α_eV_Å": 0}, "measured": ["Measured on AgCuS (room-temperature orthorhombic (beta), Cmc21): band gap 1.25 eV (powder, 300 K, diffuse reflectance).", "Measured on AgCuS (room-temperature orthorhombic (beta), Cmc21): band gap 0.9 eV (optical diffuse reflectance)."], "structure": {"cell": {"a": 8.156, "b": 3.98, "c": 6.577}, "sites": [["Ag", "4c", 0.0127, 0.25, 0.1787], ["Cu", "4c", 0.2401, 0.25, 0.8015], ["S", "4c", 0.2268, 0.25, 0.4519]], "relaxed_in": "r²SCAN", "starting_structure": "a measured one from the Crystallography Open Database"}, "ground_state": {"method": "r²SCAN", "program": "dft", "energy_above_hull_meV_per_atom": 17, "magnetic_order": "none"}, "notes_on_the_results": {"notes": ["Without the coupling, neither edge is a threefold level that lies clear of the other bands, so no split-off energy is given.", "The remaining notes are on the crystal's structure and ground state.", "The crystal's relaxation began in space group Pmc2_1 with 12 atoms in the primitive cell, and ended within 0.03 Å of the higher symmetry of space group Pnma."]}, "run_times": {"this_property": ["r²SCAN+SOC single point with band energies (12 atoms, 72 k-points, with a search for the band edges): 3.0 min on 16 vCPUs (AMD EPYC)."]}}